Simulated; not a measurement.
{"formula": "YbCo3", "space_group": "R-3m", "property": "orbital make-up of the electronic states", "method": {"name": "r²SCAN, with Löwdin's projections of the states", "program": "our DFT code", "known_error": "In our tests on 61 crystals, our DFT code and VASP agreed within 0.05 eV on a centre and 1 point on a share nine times in ten, but another choice of orbitals often changes a share by 10 to 60% of itself, and typically moves a centre by 0.1 eV, or by 0.3 for an early metal's d and 0.7 for a metal's p."}, "notes": ["Our DFT code projects the states on free atoms' orbitals, made orthogonal by Löwdin's method, and our own script averages over energy, so counts and shares are approximate.", "A shell's centre is the mean energy of the middle 80% of its filled states, over all its element's atoms, and its marks are the means around their 10% and 90% points. Its count includes its share of the bonds, so a formally empty shell has one too.", "Energies are from the Fermi level, and states are counted down to −12 eV, or −17 for Yb 5d. A shell may have gaps between its marks, so its centre is a mean and needn't be a level. Weight in a distant band can pull a mark far out, and the centre too.", "Densities of states are of both spins, and are converged to about 5%, except beside narrow peaks and in dips. Those at the Fermi level are averaged over about 0.1 eV, so beside a steep edge they take in its tail.", "The rest of the states lies in shells that aren't named, such as most elements' outer s, or in no orbital, as between the atoms. Most metals' empty p shells aren't projected on, so their neighbours' counts and shares take in part of that weight.", "The d shell of Yb is wide enough to take in part of the neighbours' states, so its weight in the filled states and at the Fermi level can be too high.", "These states are calculated without spin–orbit coupling, which would split Yb 4f.", "The remaining notes are on the crystal's structure and ground state.", "r²SCAN binds trivalent Yb too weakly, by about 0.6 eV for each Yb atom beyond its usual error, and divalent YbCl₂ by 0.4, in our tests against measurement. It also puts Yb's filled 4f levels too high, which narrows the gap of a compound of divalent Yb or closes it.", "r²SCAN can give a metal moments that are too large, or that the real one lacks, and can choose the wrong order."], "caution": "The crystal's structure or ground state is in some doubt; see the notes after the results.", "values": {"filled_shells": {"Yb 5d": {"electrons_per_atom": 2.3, "centre_eV": -2.89, "lower_mark_eV": -5.5, "upper_mark_eV": -0.7}, "Yb 4f": {"electrons_per_atom": 13.6, "centre_eV": -0.57, "lower_mark_eV": -0.8, "upper_mark_eV": -0.3}, "Co 3d": {"electrons_per_atom": 7.7, "centre_eV": -2.67, "lower_mark_eV": -4.4, "upper_mark_eV": -1.0}}, "states_at_the_fermi_level_per_eV_per_atom": 1.02, "mean_states_per_eV_per_atom_in_ranges_from_the_fermi_level": {"−1.5 to 0 eV": 3.12, "−0.3 to 0 eV": 2.46, "0 to 0.3 eV": 1.12, "0 to 1.5 eV": 1.05}, "shares_at_the_fermi_level_percent": {"Co 3d": 50, "Yb 4f": 34, "Yb 5d": 7, "the rest": 9}, "states_at_the_fermi_level_per_eV_per_atom_of_its_element": {"Yb 5d": 0.3, "Yb 4f": 1.39, "Co 3d": 0.68}}, "structure": {"cell": {"a": 5.043, "c": 23.395}, "sites": [["Yb", "3a", 0, 0, 0], ["Yb", "6c", 0, 0, 0.1425], ["Co", "3b", 0, 0, 0.5], ["Co", "6c", 0, 0, 0.3318], ["Co", "18h", 0.1679, 0.8321, 0.252]], "relaxed_in": "r²SCAN", "starting_structure": "a calculated one from the Materials Project"}, "ground_state": {"method": "r²SCAN", "program": "our DFT code", "energy_above_hull_meV_per_atom": 0, "magnetic_order": "ferromagnetic"}, "notes_on_the_results": {"notes": ["Within 1.5 eV of the Fermi level the density of states, per eV and atom and averaged over about 0.1 eV, is highest (7.87) at −0.70 eV. It stays above half of that from −0.83 to −0.23 eV. Within 1.5 eV of the Fermi level it is lowest (0.46) at +1.35 eV.", "The remaining notes are on the crystal's structure and ground state.", "Spin–orbit coupling takes the ground state's density of states at the Fermi level from 1.02 to 1.45 per eV per atom. So large a change may come from a sharp peak, and is then unreliable."]}, "run_times": {"this_property": ["Our DFT code, r²SCAN single point with density of states (12 atoms, 8×8×8 k-mesh, 15×15×15 k-mesh for the density of states, spin-polarised): 2.8 min on 16 vCPUs (AMD EPYC)."]}}